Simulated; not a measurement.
{"material": "amorphous Hf₀.₅Sr₀.₅O₁.₀₉N₀.₂₇ on 4H-SiC", "family": "amorphous insulators on GaN and silicon carbide", "design": {"channel": "4H-SiC", "host": "Sr", "guest": "Hf", "share": 0.5, "nitrogen": 0.2}, "what": "one cell of amorphous Hf₀.₅Sr₀.₅O₁.₀₉N₀.₂₇", "formula": "Hf22Sr22N12O48", "method": "Quenched from the melt with the learned potential PET-MAD, which also gave the vibrations, and relaxed with its cell in r²SCAN (our DFT code). The gap with vibrations is from one snapshot, so its difference from the gap at rest is noisy. A gap is at Γ. It passes over one filled level for every 20 anions, and up to as many empty ones that are spread over fewer than ten atoms. The optical permittivity is from r²SCAN in VASP.", "check_against_measurements": {"summary": "Barriers for holes were compared with 18 photoemission values from three groups, mostly of simple oxides on GaN. A change of insulator within one group's values was 0.63 eV off, against 1.03 eV for predicting no change, but among the metal oxides alone it was hardly better than predicting no change. Barriers for electrons failed the same check (1.6 eV off, no better than no change), and oxynitrides, the interface's own dipole and the other properties are unchecked.", "properties": {"barrier for holes": {"bar": "missed, with an error in a change of 0.63 eV, where 0.5 was allowed and predicting no change gives 1.03", "least_change_taken_as_resolved": "0.65 eV"}}, "failed": {"barrier for electrons": "an error in a change of 1.63 eV, against a bar of 0.50 and 1.60 for predicting no change"}}, "known_limit": "Against 12 measured cases on GaN and SiC, ten of this method's conduction edges were within about 0.8 eV, as often high as low. MgO's was about 3 eV too low, and that of an oxide of Al and Ti 1.5 eV too high. So a change in the barrier for electrons between insulators was no better than predicting none.", "caveats": ["By our own rule, a cell is partly crystallised if its cations' strongest Bragg peak is over half a perfect crystal's. Glassy ones have 0.15 to 0.4 of it, and some lie between.", "The hybrid's gaps of these glasses can miss those of real films by about 2 eV either way. Silica's is 9.9 eV against a measured 8.9 (Afanas'ev and Stesmans, 2000), and MgO's barriers on GaN are 2.3 eV for holes and 0.1 for electrons, against a measured 1.2 and 2.8 (Supardan and colleagues, 2019)."], "quench_ps": 13.8, "partly_crystallised": false, "density_g_cm3": 6.52, "optical_permittivity_zz": 3.902, "gap_ev": {"r2scan": 2.704, "hse06": 3.482, "dielectric_dependent_pbe0": 4.254, "dielectric_dependent_pbe0_with_vibrations": 4.139}, "cations": {"Hf": {"anions_around": 5.364, "median_bond_angstrom": 2.073}, "Sr": {"anions_around": 5.727, "median_bond_angstrom": 2.55}}, "largest_force_left_ev_angstrom": 0.045, "structure_from_learned_potential": {"lattice_angstrom": [[12.002, 0.0, 0.0], [0.0, 12.002, 0.0], [0.0, 0.0, 12.002]], "sites_fractional": [["O", 0.1079, 0.7635, 0.3236], ["Hf", 0.5925, 0.1858, 0.9617], ["Hf", 0.1342, 0.0623, 0.2331], ["O", 0.8222, 0.8225, 0.7366], ["Hf", 0.7572, 0.1346, 0.3169], ["Sr", 0.5211, 0.301, 0.4989], ["O", 0.9138, 0.5472, 0.8183], ["Hf", 0.5013, 0.4029, 0.8136], ["O", 0.9082, 0.9214, 0.087], ["O", 0.617, 0.4593, 0.4342], ["Hf", 0.5726, 0.9895, 0.4735], ["O", 0.7267, 0.5392, 0.2277], ["N", 0.4771, 0.2393, 0.8452], ["O", 0.3841, 0.6774, 0.3816], ["Sr", 0.131, 0.5673, 0.3384], ["Hf", 0.045, 0.4316, 0.9233], ["O", 0.1122, 0.4358, 0.7538], ["O", 0.6919, 0.9441, 0.3368], ["Hf", 0.0104, 0.1581, 0.4826], ["O", 0.5964, 0.9312, 0.756], ["O", 0.81, 0.2839, 0.274], ["Hf", 0.0432, 0.9931, 0.9872], ["O", 0.2429, 0.7572, 0.8648], ["Sr", 0.2989, 0.1935, 0.9954], ["N", 0.8351, 0.7789, 0.2606], ["O", 0.7662, 0.5938, 0.999], ["O", 0.6895, 0.3273, 0.9978], ["O", 0.4319, 0.3309, 0.1827], ["O", 0.4772, 0.8181, 0.9023], ["O", 0.9571, 0.0617, 0.8645], ["Sr", 0.3016, 0.0718, 0.493], ["Sr", 0.3264, 0.912, 0.9815], ["Sr", 0.299, 0.4939, 0.0785], ["O", 0.1867, 0.0436, 0.9106], ["O", 0.2737, 0.7064, 0.1022], ["N", 0.2823, 0.1338, 0.1938], ["O", 0.2074, 0.5593, 0.532], ["Sr", 0.1594, 0.8987, 0.7418], ["O", 0.1384, 0.9086, 0.1223], ["Hf", 0.4305, 0.1105, 0.7361], ["Sr", 0.6388, 0.3671, 0.1942], ["O", 0.294, 0.1796, 0.6864], ["O", 0.9917, 0.9647, 0.3181], ["O", 0.0987, 0.1916, 0.3408], ["O", 0.9964, 0.6924, 0.0963], ["Sr", 0.0146, 0.3238, 0.1958], ["Hf", 0.4583, 0.8194, 0.7354], ["O", 0.2071, 0.9694, 0.3561], ["Sr", 0.5817, 0.6535, 0.9436], ["Hf", 0.0862, 0.8981, 0.4549], ["Hf", 0.3011, 0.2829, 0.2718], ["O", 0.6536, 0.4669, 0.8127], ["Sr", 0.6462, 0.5405, 0.6205], ["Sr", 0.304, 0.8222, 0.2678], ["N", 0.7132, 0.0859, 0.1548], ["Hf", 0.7546, 0.9159, 0.16], ["O", 0.1587, 0.3318, 0.9831], ["O", 0.5949, 0.7036, 0.7391], ["Sr", 0.8117, 0.0399, 0.7227], ["Sr", 0.9205, 0.673, 0.6415], ["N", 0.9132, 0.3256, 0.8363], ["N", 0.9208, 0.4385, 0.0457], ["O", 0.9498, 0.8142, 0.5036], ["N", 0.727, 0.7152, 0.5096], ["Sr", 0.0956, 0.1792, 0.7692], ["Hf", 0.1453, 0.723, 0.9993], ["O", 0.0337, 0.1226, 0.1049], ["O", 0.3791, 0.6861, 0.6689], ["Hf", 0.7984, 0.4487, 0.9138], ["O", 0.336, 0.269, 0.4323], ["O", 0.5017, 0.1042, 0.5856], ["Hf", 0.3057, 0.6874, 0.5242], ["Hf", 0.806, 0.8362, 0.4221], ["Sr", 0.4971, 0.0777, 0.2131], ["Hf", 0.6838, 0.8139, 0.6458], ["Hf", 0.8682, 0.5722, 0.147], ["Hf", 0.9554, 0.4017, 0.6919], ["O", 0.7277, 0.9487, 0.5485], ["O", 0.8498, 0.4898, 0.5968], ["N", 0.0826, 0.0303, 0.5674], ["Sr", 0.2351, 0.3632, 0.5894], ["Hf", 0.992, 0.823, 0.2134], ["O", 0.9578, 0.5088, 0.2751], ["N", 0.0258, 0.2884, 0.5852], ["Sr", 0.8185, 0.4428, 0.4033], ["N", 0.695, 0.0889, 0.8878], ["N", 0.4857, 0.052, 0.0016], ["O", 0.1454, 0.565, 0.9561], ["O", 0.449, 0.9645, 0.3701], ["Hf", 0.6008, 0.9442, 0.9288], ["Sr", 0.5977, 0.6393, 0.3508], ["O", 0.0468, 0.839, 0.9129], ["O", 0.3584, 0.958, 0.7496], ["O", 0.4472, 0.4223, 0.6629], ["Sr", 0.852, 0.1821, 0.0037], ["O", 0.8525, 0.1262, 0.4559], ["O", 0.4189, 0.5032, 0.9132], ["Sr", 0.2662, 0.5734, 0.7884], ["Sr", 0.8583, 0.7659, 0.9299], ["O", 0.5175, 0.8582, 0.5718], ["O", 0.2065, 0.8168, 0.5485], ["O", 0.6062, 0.1536, 0.3813], ["O", 0.2012, 0.409, 0.2367], ["N", 0.6803, 0.8392, 0.0335]]}, "structure_after_r2scan": {"lattice_angstrom": [[12.072, 0.041, 0.207], [0.041, 12.064, -0.257], [0.207, -0.257, 11.884]], "sites_fractional": [["O", 0.1125, 0.7658, 0.3143], ["Hf", 0.5892, 0.1912, 0.9552], ["Hf", 0.1317, 0.0652, 0.2293], ["O", 0.8164, 0.8238, 0.7388], ["Hf", 0.7654, 0.1427, 0.3238], ["Sr", 0.5184, 0.2951, 0.5008], ["O", 0.915, 0.5502, 0.8232], ["Hf", 0.5025, 0.4035, 0.8169], ["O", 0.9102, 0.9133, 0.0841], ["O", 0.611, 0.4564, 0.4377], ["Hf", 0.5714, 0.9747, 0.4655], ["O", 0.7224, 0.5474, 0.2386], ["N", 0.48, 0.2391, 0.8387], ["O", 0.3781, 0.6706, 0.3728], ["Sr", 0.1235, 0.5727, 0.3462], ["Hf", 0.0453, 0.441, 0.9262], ["O", 0.1134, 0.4362, 0.755], ["O", 0.6762, 0.9023, 0.3333], ["Hf", 0.0088, 0.1588, 0.4846], ["O", 0.5876, 0.9324, 0.7524], ["O", 0.8055, 0.2898, 0.278], ["Hf", 0.0393, 0.9914, 0.984], ["O", 0.2562, 0.7617, 0.8528], ["Sr", 0.2927, 0.1995, 0.989], ["N", 0.8455, 0.7636, 0.252], ["O", 0.762, 0.5968, 0.009], ["O", 0.6879, 0.3264, 0.0043], ["O", 0.4427, 0.3126, 0.1922], ["O", 0.4776, 0.8245, 0.9061], ["O", 0.9563, 0.06, 0.8649], ["Sr", 0.3007, 0.0681, 0.4921], ["Sr", 0.3262, 0.9251, 0.9873], ["Sr", 0.2903, 0.5053, 0.0796], ["O", 0.1837, 0.0452, 0.9092], ["O", 0.2794, 0.7143, 0.0919], ["N", 0.2768, 0.1359, 0.1847], ["O", 0.2032, 0.5636, 0.5384], ["Sr", 0.1631, 0.9026, 0.7386], ["O", 0.1382, 0.9095, 0.1131], ["Hf", 0.4292, 0.1068, 0.7319], ["Sr", 0.6374, 0.3755, 0.2046], ["O", 0.2938, 0.1778, 0.6886], ["O", 0.9862, 0.9625, 0.3208], ["O", 0.0913, 0.1957, 0.3388], ["O", 0.0064, 0.6925, 0.0869], ["Sr", 0.0195, 0.3312, 0.1896], ["Hf", 0.453, 0.8166, 0.7398], ["O", 0.2015, 0.9742, 0.3501], ["Sr", 0.5818, 0.6597, 0.9464], ["Hf", 0.0828, 0.8989, 0.4514], ["Hf", 0.3018, 0.2816, 0.2718], ["O", 0.6532, 0.4673, 0.8193], ["Sr", 0.6471, 0.5378, 0.6268], ["Sr", 0.3077, 0.8227, 0.2669], ["N", 0.7278, 0.0735, 0.1703], ["Hf", 0.755, 0.906, 0.1633], ["O", 0.1532, 0.3424, 0.9935], ["O", 0.5931, 0.7048, 0.7396], ["Sr", 0.8222, 0.0377, 0.7146], ["Sr", 0.9208, 0.672, 0.6417], ["N", 0.9135, 0.3277, 0.839], ["N", 0.9192, 0.4467, 0.0489], ["O", 0.9531, 0.8047, 0.4993], ["N", 0.7354, 0.7046, 0.5122], ["Sr", 0.0912, 0.1793, 0.7695], ["Hf", 0.154, 0.73, 0.9889], ["O", 0.0285, 0.1212, 0.1061], ["O", 0.3842, 0.6839, 0.6576], ["Hf", 0.7982, 0.4483, 0.9232], ["O", 0.3357, 0.2608, 0.4311], ["O", 0.4977, 0.0967, 0.5801], ["Hf", 0.3032, 0.6878, 0.5205], ["Hf", 0.8085, 0.8216, 0.4199], ["Sr", 0.5026, 0.0857, 0.2155], ["Hf", 0.6818, 0.8139, 0.6467], ["Hf", 0.863, 0.587, 0.1579], ["Hf", 0.9564, 0.4038, 0.6963], ["O", 0.7303, 0.9399, 0.5417], ["O", 0.8512, 0.4867, 0.6012], ["N", 0.0751, 0.0317, 0.5698], ["Sr", 0.2302, 0.3608, 0.5876], ["Hf", 0.9985, 0.8224, 0.2057], ["O", 0.9547, 0.5168, 0.2773], ["N", 0.0327, 0.2866, 0.59], ["Sr", 0.8135, 0.456, 0.4056], ["N", 0.6969, 0.0898, 0.8858], ["N", 0.4902, 0.0589, 0.0031], ["O", 0.1537, 0.5702, 0.9478], ["O", 0.4448, 0.9642, 0.3657], ["Hf", 0.6041, 0.9473, 0.9273], ["Sr", 0.5884, 0.6443, 0.3663], ["O", 0.0509, 0.8365, 0.9016], ["O", 0.3576, 0.9574, 0.7491], ["O", 0.4465, 0.4252, 0.6696], ["Sr", 0.8466, 0.1793, 0.0095], ["O", 0.8497, 0.1347, 0.4684], ["O", 0.4169, 0.5048, 0.9187], ["Sr", 0.2754, 0.5685, 0.7786], ["Sr", 0.8636, 0.7576, 0.9282], ["O", 0.5207, 0.8475, 0.5638], ["O", 0.2091, 0.8221, 0.538], ["O", 0.6125, 0.1431, 0.3864], ["O", 0.2067, 0.4118, 0.2431], ["N", 0.6796, 0.8413, 0.0306]]}, "run_times": ["r²SCAN and HSE06 on the channel's crystal in our DFT code (8 atoms): 8 s on 16 vCPUs (Intel Xeon).", "melt, quench and vibrations of the glass with PET-MAD, 6 runs (104 atoms): 900 to 2,982 s each on 4 vCPUs (AMD EPYC, Intel Xeon).", "r²SCAN relaxation of the glass in our DFT code, 6 runs (104 atoms): 321 to 3,082 s each on 16 vCPUs (AMD EPYC, Intel Xeon).", "levels of the glass in our DFT code, once with HSE06 and twice with dielectric-dependent PBE0, 6 runs (104 atoms): 497 to 1,099 s each on 16 vCPUs (AMD EPYC, Intel Xeon).", "melt and quench of the insulator on the channel with PET-MAD, 10 runs (278 atoms): 1,179 to 1,968 s each on 16 vCPUs (AMD EPYC).", "r²SCAN relaxation of the stack in our DFT code, 10 runs (374 atoms): 199 to 702 s each on 16 vCPUs (AMD EPYC, Intel Xeon)."]}